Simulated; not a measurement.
{"material": "TiAl(101) on SnO₂(110) (rutile structure)", "family": "metal films on ceramics with which they would react", "design": {"metal": "TiAl(101)", "substrate": "SnO2(110)"}, "interface": "TiAl(101) on SnO₂(110) (rutile structure)", "metal_structure": "L1₀", "model": "A clean film on a clean face, at 0 K. It is strained to a common cell with at least six of its atoms to a layer, and never to a smaller one or a multiple of that, even where the two lattices match, so it usually meets the face at many different sites. The work of adhesion is the work to part them, or twice the metal's surface energy if that is less. The contact angle follows from it by the Young–Dupré equation.", "method": "r²SCAN+rVV10 with PAW at 450 eV, in the DFT code. The learned potential PET-MAD searched for the face's reconstruction and the film's placing, and DFT relaxed the lowest that it found, with the ceramic's lower half held and the film's outer layers rigid. There is no dipole correction. Each material's crystal and surface energy, and an insulator's band edges, were calculated once beforehand, and aren't among this design's timed runs.", "check_against_measurements": {"summary": "This method failed its check. On 45 pairs that would react, changes in the work of adhesion were 1.3 J/m² from those of liquid drops, mostly read at second hand, where 0.45 was allowed and predicting none gives 0.94. Under half of the large changes had the right sign. The drops' works were divided by 0.78, for temperature. A real drop lies on the products of its reaction, while this film lies on the unreacted crystal. The angle was not scored, and the height and any barrier are unchecked.", "properties": {}}, "warnings": ["A barrier below about 1 eV may be no barrier at all, since r²SCAN's Fermi level stops near its own conduction edge, which lies up to 0.8 eV below HSE06's.", "The film is perfectly ordered, and none of its elements is let gather at a face. Its contact angle is only formal."], "caution": "Some of these results are doubtful; see the notes after them.", "work_of_adhesion_J_per_m2": 2.72, "work_to_part_J_per_m2": 2.72, "work_to_part_before_sides_relax_J_per_m2": 5.24, "work_to_part_by_PET_MAD_J_per_m2": 2.33, "given_back_as_sides_relax_J_per_m2": {"film": 0.15, "ceramic": 2.37}, "contact_angle_degrees": 71, "metal_surface_energy_J_per_m2": 2.05, "ceramic_surface_energy_mean_of_both_faces_J_per_m2": 1.61, "first_layer_above_highest_ceramic_atom_angstrom": 1.06, "first_layer_to_nearest_ceramic_atom": {"Al–O": {"least_angstrom": 1.84, "mean_angstrom": 2.42, "film_atoms": 6, "film_atoms_near_the_least": 3, "near_means_within_angstrom": 0.35}, "Al–Sn": {"least_angstrom": 2.83, "mean_angstrom": 3.12, "film_atoms": 6, "film_atoms_near_the_least": 3, "near_means_within_angstrom": 0.35}, "Ti–O": {"least_angstrom": 1.89, "mean_angstrom": 2.25, "film_atoms": 6, "film_atoms_near_the_least": 4, "near_means_within_angstrom": 0.35}, "Ti–Sn": {"least_angstrom": 3.03, "mean_angstrom": 3.22, "film_atoms": 6, "film_atoms_near_the_least": 5, "near_means_within_angstrom": 0.35}}, "in_the_top_angstrom_of_a_cell_of_the_bare_face": "1 O", "area_angstrom2": 85.8, "film_principal_strains": [0.0441, -0.01], "angle_as_laid_between_film_shortest_in_plane_bond_and_face_shortest_repeat_degrees": 22.8, "k_mesh": [4, 2, 1], "electron_barrier_with_HSE06_edges_eV": -0.55, "ceramic_HSE06_gap_on_its_mesh_eV": 2.92, "barrier_range_over_the_middle_atoms_eV": 1.22, "barrier_definition": "The bulk's HSE06 conduction edge, lined up on the electrostatic potential at the slab's middle atoms, less the slab's r²SCAN+rVV10 Fermi level. The range is the span of those atoms' line-ups. That span is between single sites of a thin, relaxed slab, and isn't the mean's error. In 173 test designs the innermost atoms alone moved the mean by at most about 0.25 eV.", "bulk_HSE06_and_r2SCAN_edges_seconds_on_16_CPUs": 33, "crystals": ["TiAl is indexed in P4/mmm, with a = 2.806 Å, c = 4.057 Å, as DFT relaxed it. It started from the Materials Project's entry mp-1953, which PET-MAD relaxed first."], "structure_relaxed_by_PET_MAD": {"cell_angstrom": [[-6.712, 3.197, 0.0], [-6.712, -9.592, 0.0], [0.0, 0.0, 28.789]], "elements": ["O", "O", "O", "O", "Sn", "Sn", "Sn", "Sn", "Sn", "Sn", "Sn", "Sn", "O", "O", "O", "O", "O", "O", "O", "O", "O", "O", "O", "O", "O", "O", "O", "O", "Sn", "Sn", "Sn", "Sn", "Sn", "Sn", "Sn", "Sn", "O", "O", "O", "O", "O", "O", "O", "O", "O", "O", "O", "O", "O", "O", "O", "O", "Sn", "Sn", "Sn", "Sn", "Sn", "Sn", "Sn", "Sn", "O", "O", "O", "O", "O", "O", "O", "O", "O", "O", "O", "O", "Ti", "Ti", "Ti", "Ti", "Ti", "Ti", "Al", "Al", "Al", "Al", "Al", "Al", "Ti", "Ti", "Ti", "Ti", "Ti", "Ti", "Al", "Al", "Al", "Al", "Al", "Al", "Ti", "Ti", "Ti", "Ti", "Ti", "Ti", "Al", "Al", "Al", "Al", "Al", "Al", "Ti", "Ti", "Ti", "Ti", "Ti", "Ti", "Al", "Al", "Al", "Al", "Al", "Al"], "positions_angstrom": [[-10.069, -6.395, 5.5], [-10.069, -3.197, 5.5], [-3.357, -0.0, 5.5], [-3.357, -3.197, 5.5], [-6.712, -6.395, 6.886], [-6.712, -3.198, 6.886], [-0.0, -0.0, 6.886], [-6.712, -0.0, 6.886], [-10.068, -4.796, 6.672], [-3.356, -4.796, 6.672], [-3.356, 1.599, 6.672], [-3.356, -1.599, 6.672], [-12.18, -4.796, 6.657], [-5.468, -4.796, 6.657], [-5.468, 1.598, 6.657], [-5.468, -1.599, 6.657], [-7.956, -4.796, 6.657], [-7.956, -1.599, 6.657], [-7.956, -7.994, 6.657], [-1.244, -1.599, 6.657], [-10.067, -6.395, 8.12], [-10.067, -3.198, 8.12], [-3.355, -0.0, 8.12], [-3.355, -3.198, 8.12], [-6.712, -6.395, 8.879], [-6.712, -3.197, 8.879], [-0.0, 0.0, 8.879], [-6.712, 0.0, 8.879], [-10.068, -6.395, 10.178], [-10.068, -3.197, 10.178], [-3.356, 0.0, 10.178], [-3.356, -3.197, 10.178], [-6.712, -4.796, 10.178], [-6.712, -1.599, 10.178], [-6.712, -7.994, 10.178], [-6.712, 1.599, 10.178], [-8.764, -4.796, 10.178], [-8.764, -1.599, 10.178], [-8.764, -7.994, 10.178], [-2.052, -1.599, 10.178], [-11.371, -4.796, 10.178], [-4.66, -4.796, 10.178], [-4.66, 1.599, 10.178], [-4.66, -1.599, 10.178], [-6.659, -6.402, 11.491], [-6.701, -3.154, 11.527], [0.097, -0.038, 11.538], [-6.681, -0.023, 11.562], [-10.249, -6.492, 12.274], [-10.16, -3.18, 12.255], [-3.548, 0.101, 12.312], [-3.485, -3.182, 12.169], [-6.794, -6.423, 13.593], [-6.824, -3.227, 13.593], [-0.114, 0.008, 13.629], [-6.91, -0.025, 13.628], [-10.11, -4.832, 13.337], [-3.518, -4.749, 13.423], [-3.329, 1.62, 13.674], [-3.432, -1.588, 13.359], [-12.069, -4.774, 13.672], [-5.512, -4.789, 13.387], [-5.494, 1.52, 14.015], [-5.436, -1.547, 13.874], [-8.117, -4.817, 13.271], [-8.198, -1.676, 13.502], [-8.048, -8.002, 13.133], [-1.422, -1.603, 13.3], [-9.71, -4.895, 15.377], [-10.619, -2.375, 15.336], [-3.294, -0.572, 15.195], [-3.394, -3.149, 14.726], [-4.959, -1.028, 16.157], [-8.174, -5.776, 16.395], [-3.787, -3.736, 16.45], [-5.992, 1.68, 16.114], [-7.004, -8.403, 16.382], [-9.325, -3.178, 16.53], [-9.882, -8.14, 16.46], [-6.58, -3.412, 16.452], [-2.008, -1.101, 16.437], [-11.015, -5.589, 16.531], [-5.41, -6.062, 16.422], [-7.678, -0.671, 16.455], [-8.529, -9.161, 18.695], [-5.232, -4.43, 18.725], [-7.457, 0.955, 18.644], [-9.627, -6.527, 18.726], [-10.811, -3.884, 18.716], [-6.336, -1.738, 18.669], [-4.658, 0.65, 18.573], [-7.999, -4.164, 18.708], [-3.55, -1.958, 18.618], [-12.473, -6.325, 18.672], [-6.88, -6.815, 18.689], [-9.128, -1.462, 18.709], [-3.302, -0.353, 20.981], [-6.657, -5.149, 20.981], [-8.895, 0.18, 20.981], [-11.132, -7.281, 20.981], [-12.251, -4.616, 20.981], [-7.776, -2.485, 20.981], [-6.098, -0.086, 20.981], [-9.454, -4.883, 20.981], [-4.979, -2.751, 20.981], [-13.928, -7.014, 20.981], [-8.335, -7.547, 20.981], [-10.573, -2.218, 20.981], [-4.75, -1.043, 23.289], [-8.105, -5.839, 23.289], [-3.631, -3.707, 23.289], [-5.868, 1.622, 23.289], [-6.987, -8.503, 23.289], [-9.224, -3.174, 23.289], [-9.783, -8.237, 23.289], [-6.428, -3.441, 23.289], [-1.953, -1.309, 23.289], [-10.902, -5.572, 23.289], [-5.309, -6.105, 23.289], [-7.546, -0.776, 23.289]]}, "structure_relaxed_by_DFT": {"cell_angstrom": [[-6.712, 3.197, 0.0], [-6.712, -9.592, 0.0], [0.0, 0.0, 28.789]], "elements": ["O", "O", "O", "O", "Sn", "Sn", "Sn", "Sn", "Sn", "Sn", "Sn", "Sn", "O", "O", "O", "O", "O", "O", "O", "O", "O", "O", "O", "O", "O", "O", "O", "O", "Sn", "Sn", "Sn", "Sn", "Sn", "Sn", "Sn", "Sn", "O", "O", "O", "O", "O", "O", "O", "O", "O", "O", "O", "O", "O", "O", "O", "O", "Sn", "Sn", "Sn", "Sn", "Sn", "Sn", "Sn", "Sn", "O", "O", "O", "O", "O", "O", "O", "O", "O", "O", "O", "O", "Ti", "Ti", "Ti", "Ti", "Ti", "Ti", "Al", "Al", "Al", "Al", "Al", "Al", "Ti", "Ti", "Ti", "Ti", "Ti", "Ti", "Al", "Al", "Al", "Al", "Al", "Al", "Ti", "Ti", "Ti", "Ti", "Ti", "Ti", "Al", "Al", "Al", "Al", "Al", "Al", "Ti", "Ti", "Ti", "Ti", "Ti", "Ti", "Al", "Al", "Al", "Al", "Al", "Al"], "positions_angstrom": [[-10.069, -6.395, 5.5], [-10.069, -3.197, 5.5], [-3.357, 0.0, 5.5], [-3.357, -3.197, 5.5], [-6.712, -6.395, 6.886], [-6.712, -3.198, 6.886], [-0.0, -0.0, 6.886], [-6.712, -0.0, 6.886], [-10.068, -4.796, 6.672], [-3.356, -4.796, 6.672], [-3.356, 1.599, 6.672], [-3.356, -1.599, 6.672], [-12.18, -4.796, 6.657], [-5.468, -4.796, 6.657], [-5.468, 1.598, 6.657], [-5.468, -1.599, 6.657], [-7.956, -4.796, 6.657], [-7.956, -1.599, 6.657], [-7.956, -7.994, 6.657], [-1.244, -1.599, 6.657], [-10.067, -6.395, 8.12], [-10.067, -3.198, 8.12], [-3.355, -0.0, 8.12], [-3.355, -3.198, 8.12], [-6.712, -6.395, 8.879], [-6.712, -3.197, 8.879], [-0.0, 0.0, 8.879], [-6.712, 0.0, 8.879], [-10.068, -6.395, 10.178], [-10.068, -3.197, 10.178], [-3.356, 0.0, 10.178], [-3.356, -3.197, 10.178], [-6.712, -4.796, 10.178], [-6.712, -1.599, 10.178], [-6.712, -7.994, 10.178], [-6.712, 1.599, 10.178], [-8.764, -4.796, 10.178], [-8.764, -1.599, 10.178], [-8.764, -7.994, 10.178], [-2.052, -1.599, 10.178], [-11.371, -4.796, 10.178], [-4.66, -4.796, 10.178], [-4.66, 1.599, 10.178], [-4.66, -1.599, 10.178], [-6.683, -6.407, 11.467], [-6.703, -3.153, 11.513], [0.093, -0.035, 11.515], [-6.693, -0.022, 11.531], [-10.228, -6.486, 12.24], [-10.141, -3.164, 12.24], [-3.531, 0.09, 12.282], [-3.491, -3.178, 12.159], [-6.799, -6.431, 13.578], [-6.82, -3.246, 13.617], [-0.085, -0.008, 13.63], [-6.926, -0.028, 13.608], [-10.112, -4.828, 13.305], [-3.522, -4.739, 13.419], [-3.333, 1.624, 13.662], [-3.438, -1.581, 13.352], [-12.072, -4.776, 13.598], [-5.505, -4.808, 13.304], [-5.498, 1.47, 13.928], [-5.437, -1.516, 13.879], [-8.125, -4.825, 13.221], [-8.206, -1.666, 13.472], [-8.044, -8.032, 13.163], [-1.431, -1.599, 13.277], [-9.739, -4.899, 15.337], [-10.664, -2.372, 15.324], [-3.252, -0.541, 15.172], [-3.431, -3.136, 14.712], [-4.909, -0.995, 16.18], [-8.187, -5.796, 16.361], [-3.772, -3.743, 16.467], [-6.012, 1.673, 16.128], [-7.03, -8.407, 16.407], [-9.357, -3.206, 16.531], [-9.902, -8.124, 16.48], [-6.591, -3.409, 16.465], [-2.022, -1.13, 16.414], [-11.036, -5.584, 16.485], [-5.417, -6.052, 16.423], [-7.666, -0.673, 16.476], [-8.545, -9.134, 18.68], [-5.226, -4.404, 18.712], [-7.463, 0.976, 18.641], [-9.624, -6.469, 18.706], [-10.819, -3.865, 18.68], [-6.32, -1.709, 18.648], [-4.653, 0.681, 18.58], [-7.987, -4.132, 18.697], [-3.539, -1.945, 18.599], [-12.465, -6.296, 18.667], [-6.881, -6.784, 18.678], [-9.103, -1.44, 18.701], [-3.282, -0.316, 20.958], [-6.638, -5.112, 20.958], [-8.876, 0.217, 20.958], [-11.113, -7.243, 20.958], [-12.232, -4.579, 20.958], [-7.757, -2.447, 20.958], [-6.079, -0.049, 20.958], [-9.435, -4.845, 20.958], [-4.96, -2.714, 20.958], [-13.909, -6.977, 20.958], [-8.316, -7.51, 20.958], [-10.554, -2.181, 20.958], [-4.73, -1.006, 23.265], [-8.086, -5.802, 23.265], [-3.612, -3.67, 23.265], [-5.849, 1.659, 23.265], [-6.968, -8.466, 23.265], [-9.205, -3.137, 23.265], [-9.764, -8.2, 23.265], [-6.408, -3.404, 23.265], [-1.934, -1.272, 23.265], [-10.883, -5.535, 23.265], [-5.29, -6.068, 23.265], [-7.527, -0.739, 23.265]]}, "notes_on_the_results": {"known_limit": "The size of a negative barrier is unsure. Such a value says only that this method finds no barrier, with r²SCAN+rVV10's Fermi level above even HSE06's bulk conduction edge. Electrons can then enter the ceramic and bend its bands over 1 to 3 nm, so the value depends on the depth at which it's read, which here is the middle of a thin slab. On TiO₂ and titanates, and less so on NaTaO₃ and WO₃, a negative value may come more from the line-up than from bending, as it depends on which atoms place the edge. Which atoms place the edge correctly wasn't established.", "warnings": ["The ceramic's top, from which the height is taken, is at its highest O, and 0.48 Å above the bare face's. Of the atoms in its outer 1 Å, 5 of 6 O have risen by 0.18 to 0.48 Å and 1 of 6 O has sunk by 0.14 Å.", "By PET-MAD's energies of known phases, these two would react, by 1.06 eV an atom. This is their contact before any new phase has grown."]}, "run_times": ["search of a film's placings with PET-MAD (120 atoms): 117 s on 16 vCPUs (Intel Xeon).", "r²SCAN+rVV10 relaxation of a slab, 6 runs (48 to 120 atoms): 38 to 2,054 s each on 16 vCPUs (AMD EPYC, Intel Xeon).", "r²SCAN+rVV10 levels of a slab (120 atoms): 78 s on 16 vCPUs (AMD EPYC)."]}